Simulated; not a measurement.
{"formula": "BaBiSb", "space_group": "Cmcm", "property": "optical response and colour of a metal", "method": {"name": "r²SCAN+rVV10", "program": "dft", "known_error": "In our tests on 21 metals, its reflectance near 633 nm missed the measured one by 4 percentage points in the median, but by 19 to 28 in copper, TiN and AuAl₂, and in an earlier test by 38 in VN."}, "notes": ["The spectrum is that of independent particles, without local fields or spin–orbit coupling. The free electrons' damping isn't calculated, but taken as 0.1 eV. The transitions between bands are smeared by 0.1 eV, and their lifetimes, which would smooth peaks and dips, are left out.", "A reflectance is a flat surface's at normal incidence, and the colour is that of its mirror reflection in daylight. They and ε are means over polarisations. The film is free-standing and has that mean ε, and the sunlight is AM1.5G. The sphere is far smaller than the wavelength, and a value for a range is a mean over photon energy. The dip is the lowest clear local minimum from 390 to 750 nm, and its place is only rough.", "The lowest plasmon is taken as the first energy at which ε₁ rises through zero with an ε₂ under 2, or under 5 if that zero is sharp. The strongest peak of energy loss can lie far higher. Over 8 eV ε₁ often grazes zero, so the plasmon can be many eV wide, and another zero could have counted. Its energy hasn't been tested against measurement."], "values": {"unscreened_plasma_energy_of_free_electrons_eV": 4.33, "least_unscreened_plasma_energy_over_polarisations_eV": 0.75, "polarisation_of_plasmon_and_onset": "along a", "lowest_plasmon_eV": 11.48, "interband_onset_eV": null, "reflectance_percent": {"450 nm": 39, "550 nm": 39, "633 nm": 49, "650 nm": 50}, "permittivity_at_633_nm": {"ε1": 1.0, "ε2": 8.3}, "dip_in_reflectance": {"wavelength_nm": 410, "reflectance_percent": 33}, "interband_ε2": {"0.5 eV": 33, "0.75 eV": 23, "1 eV": 19, "1.25 eV": 13, "1.5 eV": 8.3, "2 eV": 8.1, "3 eV": 7.2, "5 eV": 8.2}, "colour_CIELAB": {"L*": 70, "a*": 6, "b*": 4, "C*": 8}, "sunlight_absorbed_by_an_opaque_piece_percent": 46, "daylight_through_a_10_nm_film_percent": 44, "width_of_hyperbolic_range_eV": 0.53, "absorption_of_a_small_sphere_in_water_um2_per_um3": {"400 to 700 nm": 25, "700 to 1350 nm": 6.5}, "mean_interband_ε2_from_800_to_2500_nm": 18}, "structure": {"cell": {"a": 5.001, "b": 19.223, "c": 4.475}, "sites": [["Ba", "4c", 0, 0.1046, 0.25], ["Bi", "4c", 0, 0.7425, 0.25], ["Sb", "4c", 0, 0.4512, 0.25]], "relaxed_in": "r²SCAN+rVV10", "starting_structure": "a calculated one from the Alexandria database"}, "ground_state": {"method": "r²SCAN+rVV10", "program": "dft", "energy_above_hull_meV_per_atom": 27, "magnetic_order": "none"}, "notes_on_the_results": {"notes": ["The free electrons' plasma energy is 4.33 eV (5.7 along a, 0.8 along b and 4.8 along c). The plasmon is given for light polarised along a, where the crystal conducts best. That polarisation's ε₁ first rises through zero at 2.30 eV, but with an ε₂ of 4.2 that is too damped to count as a plasmon. With such a loss a zero counts only if its width is under a fifth of its energy, and this one's width is 0.73 eV. The lowest zero that is sharp, or has little loss, is the plasmon at 11.48 eV.", "Up to 8 eV, the mean ε₂ of the transitions between bands has local peaks of 9.6 at 2.6 eV, 9.4 at 3.4 eV and 9.4 at 4.6 eV. For light polarised along a, the ε₂ of the transitions between bands is already over 1 at 0.3 eV, the lowest energy that is looked at, so no onset is given. A clear window, in which it stays under 1 just above the plasmon, is looked for only where the plasmon lies under 5 eV.", "At 633 nm, by axis, ε is −4.7 + 4.2i along a, 10 + 11i along b and −2.5 + 10i along c. Depending on the polarisation, it reflects 60% along a, 38% along b and 48% along c, a contrast of 22 points.", "Between 0.5 and 5 eV, a small sphere of it in water absorbs with its most prominent peak at 2.08 eV, where its cross-section for each volume is 29 μm² per μm³ and ε is −2.9 + 3.8i for the polarisation that absorbs most. By 5 eV that cross-section has risen further, to 65. The sphere's plasmon needs ε₁ near −3.5 and a small ε₂.", "From 0.45 eV to 0.98 eV the crystal is hyperbolic: ε₁ is negative for one polarisation and positive for another, and in both larger in size than ε₂. The loss matters least at 0.80 eV, where ε is −51 + 25i along a, 19 + 9.4i along b and −41 + 39i along c. Its lower end is set by the positive ε₁, and just beyond it ε is 14 + 14i along b. Its upper end is set by the positive ε₁, and just beyond it ε is 17 + 17i along b. The next widest such range is from 1.45 to 1.73 eV.", "The remaining notes are on the crystal's structure and ground state.", "The crystal lies 27 meV per atom above another structure of this formula, one built by analogy with a form of PuBiSb, in space group P2_1/m.", "Spin–orbit coupling takes the ground state's density of states at the Fermi level from 0.26 to 0.39 per eV per atom."]}, "run_times": {"this_property": ["r²SCAN+rVV10 single point with independent-particle optics (6 atoms, 270 k-points, 135-point k-mesh for the optics, 110 bands, k·p interpolation between the k-points): 84 s on 4 vCPUs (AMD EPYC)."]}}